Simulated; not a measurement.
{"formula": "MnP4O12", "space_group": "P2_1", "property": "magnetic ordering temperature, exchange couplings and magnons", "method": {"name": "r²SCAN+U (U = 1.7 eV on Mn) fit to collinear orders' energies, with a classical Monte Carlo", "program": "The DFT code and UppASD 6.0.2", "known_error": "On oxides and fluorides with a U it was mostly too low, and came within a quarter of the measured ordering temperature for 7 of 9 in our first test but only 1 of 11 in a second, where it gave 0.1 to 2 times the measured one, and it was far too high for a ferromagnetic iodide."}, "notes": ["These values belong to the calculated collinear order, which may well not be the real one, and another order would have others.", "The couplings are from the energies of collinear orders, with the relaxed crystal held. 13 runs were made, in cells of up to 68 atoms. The k-meshes have 10 to 20 points.", "The Curie–Weiss temperature is much rougher than an ordering temperature, and can have the wrong sign where couplings compete.", "A coupling's neighbours are the number of such pairs that an atom of its first site has, on average.", "With the same couplings, quantum spins S would have mean-field and Curie–Weiss temperatures (S + 1)/S times as large as these classical ones.", "With a U the couplings and magnons may still be too strong. Classical spins order too low, which can hide that in the temperature.", "The remaining notes are on the crystal's structure and ground state.", "In our tests on oxides, the gap in r²SCAN with a U missed measured ones by 0.5 eV on average, and was about as often too wide as too narrow.", "r²SCAN+U can choose the wrong magnetic order, or give one to a crystal that really has none."], "caution": "The crystal's structure or ground state is in some doubt; see the notes after the results.", "values": {"curie_temperature_K": 3.9, "mean_field_temperature_K": 6.1, "curie_weiss_temperature_K": 6.1, "model_keeps_the_order": true, "magnon_bandwidth_meV": 2.2, "spin_wave_stiffness_meV_Å2": 5.4, "exchange_stiffness_pJ_per_m": 0.03, "mean_spins_with_what_they_induce_μB": {"Mn": 3.0}, "chief_couplings": [{"pair": "Mn–Mn", "distance_Å": 5.02, "neighbours": 2, "J_meV": 0.51}, {"pair": "Mn–Mn", "distance_Å": 6.62, "neighbours": 2, "J_meV": -0.01}, {"pair": "Mn–Mn", "distance_Å": 7.26, "neighbours": 2, "J_meV": -0.02}, {"pair": "Mn–Mn", "distance_Å": 7.95, "neighbours": 2, "J_meV": 0.13}, {"pair": "Mn–Mn", "distance_Å": 8.28, "neighbours": 2, "J_meV": 0.18}]}, "structure": {"cell": {"a": 5.018, "b": 13.242, "c": 7.259, "beta": 101.63}, "sites": [["Mn", "2a", 0.009, -0.0001, 0.0139], ["P", "2a", 0.2758, 0.5943, 0.3624], ["P", "2a", 0.3854, 0.9449, 0.4103], ["P", "2a", 0.4686, 0.3633, 0.9303], ["P", "2a", 0.4816, 0.136, 0.949], ["O", "2a", 0.1228, 0.5086, 0.2431], ["O", "2a", 0.1336, 0.9829, 0.273], ["O", "2a", 0.1365, 0.688, 0.3862], ["O", "2a", 0.1968, 0.3781, 0.9835], ["O", "2a", 0.2139, 0.1212, 1.0091], ["O", "2a", 0.2827, 0.5785, 0.9344], ["O", "2a", 0.3037, 0.9272, 0.9624], ["O", "2a", 0.3531, 0.8945, 0.5813], ["O", "2a", 0.4192, 0.5429, 0.5536], ["O", "2a", 0.4423, 0.7511, 0.0211], ["O", "2a", 0.4464, 0.3756, 0.7135], ["O", "2a", 0.4586, 0.1149, 0.7354]], "relaxed_in": "r²SCAN+U (U = 1.7 eV on Mn)", "starting_structure": "a calculated one from the Alexandria database"}, "ground_state": {"method": "r²SCAN+U", "program": "dft", "energy_above_hull_meV_per_atom": 41, "magnetic_order": "ferromagnetic", "kind_of_order_is_decided_in_this_method": false}, "notes_on_the_results": {"notes": ["They are fitted to E = −Σ J e·e over pairs of unit vectors, so a positive J favours parallel spins. There are 5 couplings, out to 8.3 Å, which take in those of longer bonds. The fit misses the energies by 0.00 meV per spin, where those energies span 1.6 meV per spin.", "All of one atom's couplings add up to: Mn +1.59 meV.", "In the model this order is stable against every small turn, so no spiral, canting or other order lies lower.", "The magnons are from linear spin-wave theory without anisotropy. Their stiffness is the geometric mean of three principal values that run from 3.0 to 10 meV Å².", "The remaining notes are on the crystal's structure and ground state.", "Another structure of this formula, one from the Materials Project in space group Pbcn, lies 9 meV per atom below the crystal.", "The magnetic order is undecided, since the lowest states are too close to rank with confidence."]}, "run_times": {"this_property": ["r²SCAN+U single point, 13 runs (spin-polarised): from 20 s (34 atoms, 20 k-points) to 44 s (68 atoms, 12 k-points) on 16 vCPUs (AMD EPYC), summing to 6.7 min.", "UppASD, classical Heisenberg Monte Carlo temperature scan with the model's ground state and spin waves (2 spins and 10 couplings per cell, supercells of some thousands of spins): 26 s on 16 vCPUs (AMD EPYC).", "Together these used 1.9 vCPU-hours."]}}